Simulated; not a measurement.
{"formula": "NiMnFeTe3", "space_group": "P2_1/m", "property": "magnetic ground state among collinear orders", "method": {"name": "r²SCAN+rVV10", "program": "dft", "known_error": "On metals of V to Ni other than oxides and halides in our tests, it told rightly whether a magnet has a net moment or is an antiferromagnet in 82 of 96, made strong magnets' net moments 14% too large on average, and gave moments to 13 of 22 that have no magnetic order. Its competing phases and elements may have used any of our builds. Put on one zero, their energies agreed within 0.13 meV per atom in nine of ten, but about one magnetic run in fifty ended in another state."}, "notes": ["The moments are spins alone, and a site's is that within a sphere whose radius is about 0.4 of its atom's shortest bond.", "A label such as Te1 counts that element's sites, in the structure's order.", "The values with spin–orbit coupling rest on a further run, with no atom moved and the spins started along c. All the others leave it out.", "Plain r²SCAN's moments in the antiferromagnetic metals that we tested were about right where the measured ones are large, but 1 to 2 μB too high where those are about 2 μB or less. Plain r²SCAN also gives moments, small or large, to many metals that have no magnetic order."], "caution": "Some of these results are doubtful; see the notes after them.", "values": {"magnetic_order": "antiferromagnetic", "kind_of_order_is_decided_in_this_method": true, "net_moment_μB_per_formula_unit": 0.0, "site_moments_μB": {"Ni": [0.4, -0.4], "Mn": [3.9, -3.9], "Fe": [3.06, -3.06], "Te1": [0.05, -0.05], "Te2": [0.08, -0.08], "Te3": [0.09, -0.09]}, "with_spin_orbit": {"sizes_of_spin_moments_μB": {"Ni": 0.38, "Mn": 3.9, "Fe": 3.06}}, "without_it_on_the_same_k_points": {"sizes_of_spin_moments_μB": {"Ni": 0.4, "Mn": 3.9, "Fe": 3.06}}, "list_of_orders": [{"order": "the ground state's order (spins opposed in none of the Fe–Fe pairs at 2.60 Å, all of the Fe–Mn pairs at 3.17 Å, none of the Mn–Mn pairs at 4.64 Å and none of the Fe–Mn pairs at 6.81 Å)", "energy_meV_per_magnetic_atom": -133}, {"order": "Fe opposed to Mn (spins opposed in none of the Fe–Fe pairs at 2.60 Å, all of the Fe–Mn pairs at 3.17 Å, none of the Mn–Mn pairs at 4.64 Å and all of the Fe–Mn pairs at 6.81 Å)", "energy_meV_per_magnetic_atom": -123}, {"order": "spins opposed in none of the Fe–Fe pairs at 2.60 Å, all of the Fe–Mn pairs at 3.17 Å, all of the Mn–Mn pairs at 4.64 Å and none of the Fe–Mn pairs at 6.81 Å (0.1 μB on Ni)", "energy_meV_per_magnetic_atom": -107}, {"order": "spins opposed in all of the Fe–Fe pairs at 2.60 Å, all of the Fe–Mn pairs at 3.17 Å, none of the Mn–Mn pairs at 4.64 Å and none of the Fe–Mn pairs at 6.81 Å", "energy_meV_per_magnetic_atom": -25}, {"order": "parallel spins on Mn and Fe with Ni opposed", "energy_meV_per_magnetic_atom": 0}]}, "structure": {"cell": {"a": 7.435, "b": 3.839, "c": 10.197, "beta": 106.57}, "sites": [["Ni", "2e", 0.0402, 0.25, 0.4279], ["Mn", "2e", 0.1976, 0.25, 0.6998], ["Fe", "2e", 0.5879, 0.25, 0.0814], ["Te", "2e", 0.5745, 0.25, 0.8199], ["Te", "2e", 0.7379, 0.25, 0.4999], ["Te", "2e", 0.9516, 0.25, 0.1691]], "relaxed_in": "r²SCAN+rVV10", "starting_structure": "a calculated one from the Open Quantum Materials Database"}, "ground_state": {"method": "r²SCAN+rVV10", "program": "dft", "energy_above_hull_meV_per_atom": 39}, "notes_on_the_results": {"notes": ["By their coarse meshes of k-points, the list's energies can be several meV off.", "Spins are parallel out to 2.63 Å, and opposed in all of the Fe–Mn pairs at 3.03 Å and in none of the Fe–Fe pairs at 3.84 Å.", "This is the lowest state found from 42 collinear starts. The list's distances and energies, per Mn or Fe atom, are from rougher runs with fewer k-points, on the structure relaxed from parallel spins. With the two compared states relaxed and with the full k-points, this state lies 157 meV per Mn or Fe atom below the state whose large Mn and Fe spins are parallel. The list leaves out further states, from −106 up."]}}